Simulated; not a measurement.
{"formula": "SiTe", "space_group": "C2", "property": "refractive index and optical absorption", "method": {"name": "r²SCAN+rVV10 by independent particles, moved to HSE06's gap, without excitons, local fields, phonons or spin–orbit coupling", "program": "dft", "known_error": "In our tests on 54 crystals with direct gaps over 1.2 eV, it missed the refractive index measured below the gap by 3% on average, while Abbe numbers were about a quarter too high, and absorption near the edge was often only half the measured."}, "notes": ["Local fields would lower the index and the absorption most for light polarised perpendicular to its layers. In our tests on four layered semiconductors, that index less the one within the layers was 0.2 to 0.6 too high, so a large birefringence may be half the real one, and a small one many times too small or of the wrong sign. If p, d or f levels of Te form a band edge, spin–orbit coupling mixes them, which can brighten a weak or forbidden transition, though not one that parity forbids, and can shrink the spread between polarisations.", "Coordinates of k are in the reciprocal axes of the conventional cell.", "The remaining notes are on the crystal's structure and ground state.", "Without spin–orbit coupling, a narrow gap in r²SCAN+rVV10 of a compound of Sb, Te, Hg or Tl can be too wide as well as too narrow."], "caution": "Some of these results are doubtful; see the notes after them.", "structure": {"cell": {"a": 8.525, "b": 4.097, "c": 7.482, "beta": 109.34}, "sites": [["Si", "4c", 0.1798, 0, 0.4995], ["Te", "4c", 0.0826, 0.9346, 0.7833]], "relaxed_in": "r²SCAN+rVV10", "starting_structure": "a calculated one from the Alexandria database"}, "values": {"refractive_index_at_long_wavelengths": 3.24, "electronic_permittivity": 10.5, "refractive_index_at_589_nm": 2.8, "refractive_index_at_589_nm_by_polarisation": {"along b": 1.63, "at 37° from c": 3.34, "at 17° from a": 3.44}, "birefringence_at_long_wavelengths": 0.269, "birefringence_at_589_nm": 1.808, "abbe_number": null, "onset_of_direct_absorption_at_1_per_μm_eV": 1.21, "onset_above_band_gap_eV": 0.3, "onset_of_direct_absorption_at_10_per_μm_eV": 1.35, "direct_absorption_at_589_nm_per_μm": 15, "efficiency_of_an_ideal_solar_cell_0.5_μm_thick_by_direct_absorption_percent": 22.3}, "ground_state": {"method": "r²SCAN+rVV10", "program": "dft", "energy_above_hull_meV_per_atom": 112, "magnetic_order": "none"}, "notes_on_the_results": {"notes": ["Every transition is moved up by 0.35 eV, which makes the least direct gap 1.21 eV, as in HSE06. The band gap in HSE06 is 0.91 eV, and without phonons nothing is absorbed between the two.", "The transition across r²SCAN+rVV10's least direct gap, at a point near k = (0.52, 0, −0.56), is weak: its Kane energy 2|p|²/m is 0.78 eV, as a mean over polarisations. The first transition at that point whose mean Kane energy is 1 eV or more lies 2.37 eV higher.", "Some polarisation reaches 1 per μm at 1.21 eV, and at 1.32 eV all of them do, a spread of 0.11 eV. The first polarisation lies nearly perpendicular to the bc plane and the last nearly perpendicular to the ab plane, 83° apart.", "Up to 8 eV, the mean ε₂, smoothed, has peaks of 11 at 1.5 eV and 17 at 4.5 eV.", "Light of 589 nm lies above the direct gap, so the index there is the real part of a complex one, which we haven't tested and which can change fast with the wavelength. The mean index rises by 0.1952 from 656 to 486 nm, for an Abbe number of 9.2, which doesn't count, since the crystal absorbs at or near those wavelengths.", "The mean indices, the absorption, its onsets and the efficiency are from n and k averaged over the three principal polarisations, whose permittivities are the eigenvalues of the complex tensor. The electronic permittivity is the mean of those eigenvalues in the static limit, and so needn't be the mean index squared. At 589 nm the three polarisations have indices of 1.63, 3.34 and 3.44, and coefficients 4πk/λ of 34, 3.5 and 5.8 per μm. The onsets that are given for single polarisations are for linear ones, which needn't be these. Where the polarisations differ much, a real film or powder can be far from their mean, depending on its grains' size and orientation. Strong transitions at lower photon energies push at least one polarisation's ε₁ near or below zero there. Local fields and those transitions' lifetimes would move and weaken that resonance, so the values at this wavelength are only rough.", "Sunlight (AM1.5G) offers 52.1 mA/cm² above the band gap of 0.91 eV, of which a film 500 nm thick on a mirror, with no reflection at its front, absorbs 39.1 by direct transitions. With only the radiative loss of a perfect absorber with that gap, a film's efficiency would be 22.3%.", "Spin–orbit coupling, which is left out, narrows the least direct gap by 0.06 eV, and may move the onsets by as much.", "The onsets share the error of HSE06's gap. In our tests on 27 semiconductors to which it gave under 1 eV, HSE06 missed the measured gap by 0.2 eV on average.", "The remaining notes are on the crystal's structure and ground state.", "Another structure of this formula, one from Alexandria in space group Cmc2_1, lies 54 meV per atom below the crystal."]}, "run_times": {"this_property": ["HSE06 single point with band energies (4 atoms, 144 k-points, bands at 9 k-points): 36 s on 16 vCPUs (AMD EPYC).", "r²SCAN+rVV10 single point with independent-particle optics, 2 runs (4 atoms, 288 k-points): 24 s (1 k-point for the optics, 8 empty bands) and 8.8 min (23 empty bands) on 4 vCPUs (AMD EPYC).", "Together these used 47 vCPU-minutes."]}}